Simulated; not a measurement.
{"formula": "Ba3Al3N5", "space_group": "P-1", "property": "Bader charges", "method": {"name": "r²SCAN, with Bader's analysis of the density", "program": "our DFT code", "known_error": "In our tests on over 100 crystals, our DFT code's and VASP's mean charges of an element differed by 0.01 e in the median, and by about 0.3 e at most, in perchlorates, where our DFT code's match a calculation with all the electrons."}, "notes": ["Sites are numbered by element in the order of the structure's list, and are given only where an element's atoms differ by 0.05 e or more.", "A Bader charge is not an oxidation state: in a salt it's usually smaller, and in an alloy it also counts how the atoms share the space.", "Our own script averages the atoms' charges, and gives any maximum of the density on a bond between two like atoms of a non-metal or metalloid to those atoms.", "The remaining notes are on the crystal's structure and ground state.", "The gap in r²SCAN is typically 20 to 30% too narrow, by our tests."], "values": {"mean_charges_e": {"Ba": 1.36, "Al": 2.43, "N": -2.28}, "charges_of_unlike_sites_e": {"N1": -2.36, "N2": -2.22, "N3": -2.25, "N4": -2.23, "N5": -2.34}, "mean_basin_volumes_Å3": {"Ba": 24.0, "Al": 4.2, "N": 18.8}}, "structure": {"cell": {"a": 5.876, "b": 7.566, "c": 8.786, "alpha": 108.76, "beta": 100.74, "gamma": 96.78}, "sites": [["Ba", "2i", 0.1625, 0.1581, 0.217], ["Ba", "2i", 0.1647, 0.3558, 0.882], ["Ba", "2i", 0.3096, 0.9285, 0.6107], ["Al", "2i", 0.1966, 0.47, 0.5806], ["Al", "2i", 0.4017, 0.6077, 0.2933], ["Al", "2i", 0.4157, 0.8195, 0.9772], ["N", "2i", 0.1317, 0.5475, 0.39], ["N", "2i", 0.2806, 0.0154, 0.9223], ["N", "2i", 0.3142, 0.7185, 0.1314], ["N", "2i", 0.3189, 0.2438, 0.5448], ["N", "2i", 0.4361, 0.6115, 0.7812]], "relaxed_in": "r²SCAN", "starting_structure": "a calculated one from the Materials Project"}, "ground_state": {"method": "r²SCAN", "program": "our DFT code", "energy_above_hull_meV_per_atom": 42, "magnetic_order": "none"}, "run_times": {"this_property": ["Our DFT code, r²SCAN single point with Bader charges (22 atoms, 112 k-points): 15 s on 16 vCPUs (AMD EPYC)."]}}